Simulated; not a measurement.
{"formula": "V7Ge", "space_group": "I4/mmm", "property": "Bader charges", "method": {"name": "r²SCAN, with Bader's analysis of the density", "program": "our DFT code", "known_error": "In our tests on over 100 crystals, our DFT code's and VASP's mean charges of an element differed by 0.01 e in the median, and by about 0.3 e at most, in perchlorates, where our DFT code's match a calculation with all the electrons."}, "notes": ["Sites are numbered by element in the order of the structure's list, and are given only where an element's atoms differ by 0.05 e or more.", "A Bader charge is not an oxidation state: in a salt it's usually smaller, and in an alloy it also counts how the atoms share the space.", "Our own script averages the atoms' charges, and gives any maximum of the density on a bond between two like atoms of a non-metal or metalloid to those atoms.", "Electrons between the atoms, as in an electride, count as an atom's unless the density has a maximum there."], "caution": "The crystal's structure or ground state is in some doubt; see the notes after the results.", "values": {"mean_charges_e": {"V": 0.19, "Ge": -1.33}, "charges_of_unlike_sites_e": {"V1": 0.23, "V2": 0.09, "V3": 0.23}, "mean_basin_volumes_Å3": {"V": 12.7, "Ge": 19.1}}, "structure": {"cell": {"a": 4.239, "c": 12.024}, "sites": [["V", "2a", 0, 0, 0], ["V", "4e", 0, 0, 0.2492], ["V", "8g", 0, 0.5, 0.1307], ["Ge", "2b", 0, 0, 0.5]], "relaxed_in": "r²SCAN", "starting_structure": "a calculated one from the Alexandria database"}, "ground_state": {"method": "r²SCAN", "program": "our DFT code", "energy_above_hull_meV_per_atom": 55, "magnetic_order": "antiferromagnetic"}, "notes_on_the_results": {"notes": ["The remaining notes are on the crystal's structure and ground state.", "The crystal lies 55 meV per atom above another structure of this formula, one built by analogy with a form of V₆CrGe, in space group Pm-3.", "Only some starts reach its moments, and DFT often gives such a metal moments that the real one lacks, so this one's may not be real.", "In its magnetic order, a distortion strains the crystal by up to 0.6% and shifts atoms by up to 0.02 Å, which is averaged out in the structure that is given."]}, "run_times": {"this_property": ["Our DFT code, r²SCAN single point with Bader charges (16 atoms, 480 k-points, spin-polarised): 92 s on 16 vCPUs (AMD EPYC)."]}}